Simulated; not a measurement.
{"formula": "Pd2Te3", "space_group": "R-3c", "property": "relaxed structure and formation energy", "method": {"name": "r²SCAN+rVV10", "program": "dft"}, "notes": ["A learned potential took the relaxation's first steps, and DFT finished it. No distortion of lower symmetry was looked for, except any that an order of spins or orbitals brings, so the crystal may be unstable against one.", "The values with spin–orbit coupling rest on a further run, with no atom moved. All the others leave it out.", "The hull is built from a list of measured and predicted phases of these elements, in the same method. Most of those were relaxed by a learned potential and then loosely by DFT, which in a few left the potential's cell as it was.", "In our tests the cohesive energies of 22 transition metals missed by 0.4 eV per atom on average, and a compound carries its elements' errors in proportion.", "The states at the Fermi level are averaged over about 0.1 eV.", "The formation energy is relative to fcc Pd (ferromagnetic in r²SCAN+rVV10, unlike the real metal; the moments lower that metal by about 10 meV per Pd atom) and trigonal Te."], "values": {"formation_energy_eV_per_atom": -0.302, "energy_above_hull_meV_per_atom": 57, "cohesive_energy_eV_per_atom": 3.58, "band_gap_eV": 0.0, "states_at_fermi_level_per_eV_per_atom": 0.48, "unenhanced_sommerfeld_coefficient_mJ_per_K2_per_mol_of_atoms": 1.14, "density_g_per_cm3": 8.05, "volume_Å3_per_atom": 24.56, "magnetic_order": "none", "formation_energy_with_spin_orbit_eV_per_atom": -0.299, "band_gap_with_spin_orbit_eV": 0.0, "states_at_fermi_level_with_spin_orbit_per_eV_per_atom": 0.5, "dimensions_of_bonding": 3, "is_polar": false, "nearest_neighbours_Å": {"Pd–Te": 2.7}, "neighbours": {"Pd": "6 Te (3 at 2.70 and 3 at 2.74 Å) [PdTe₆ octahedron, angles 84 to 102°]", "Te": "4 Pd (2 at 2.70 and 2 at 2.74 Å)"}, "shortest_distances_of_other_pairs_Å": {"Pd–Pd": 3.43}, "lowest_mixture_of_other_formulas": [{"formula": "PdTe2", "space_group": "P-3m1", "share_of_atoms": 0.75, "formation_energy_eV_per_atom": -0.349, "structure_is_from": "the Materials Project"}, {"formula": "Pd3Te2", "space_group": "R32", "share_of_atoms": 0.25, "formation_energy_eV_per_atom": -0.389, "structure_is_from": "OQMD"}], "energy_above_that_mixture_meV_per_atom": 57}, "structure": {"cell": {"a": 6.962, "c": 17.551}, "sites": [["Pd", "12c", 0, 0, 0.1522], ["Te", "18e", 0.3072, 0, 0.25]], "relaxed_in": "r²SCAN+rVV10", "before_relaxation": {"source": "a calculated one from the Alexandria database", "space_group": "R-3c", "cell": {"a": 7.107, "c": 17.26}, "sites": [["Pd", "12c", 0, 0, 0.1519], ["Te", "18e", 0.3092, 0, 0.25]]}}, "notes_on_the_results": {"notes": ["Through its 6 Te, Pd shares a face with 1 Pd, edges with 3 Pd, and corners with 9 Pd (Pd–Te–Pd 120 to 132°).", "Another structure of this formula, one from OQMD in space group P-3m1, lies 45 meV per atom below the crystal. That structure has a formation energy of −0.347 eV per atom and 23.2 Å³ per atom, and is listed with 10 atoms in its primitive cell. On its own mesh of k-points, that structure's gap is zero in r²SCAN+rVV10.", "No lower state came from starting with parallel spins."], "on_the_method": {"known_error": "On compounds with a large volume per atom in our tests, it missed measured formation enthalpies by 0.06 eV per atom and volumes by 1.7% on average. Its competing phases and elements may have used any of our builds. Put on one zero, their energies agreed within 0.13 meV per atom in nine of ten, but about one magnetic run in fifty ended in another state."}}, "run_times": {"relaxation_and_ground_state": ["The learned potential PET-MAD, first guess at the structure, which DFT may not use (10 atoms): 9 s on 4 vCPUs (Intel Xeon).", "r²SCAN+rVV10 single point, 5 runs (10 atoms): from 9 s (5×5×5 k-mesh, light settings) to 17 s (7×7×7 k-mesh) on 4 vCPUs (AMD EPYC), summing to 68 s.", "r²SCAN+rVV10 relaxation (10 atoms, 196 k-points, 9 steps): 15 s on 16 vCPUs (AMD EPYC).", "r²SCAN+rVV10 single point with band energies (10 atoms, 6×6×6 k-mesh, bands at 111 k-points): 12 s on 16 vCPUs (AMD EPYC).", "r²SCAN+rVV10 single point with density of states (10 atoms, 108 k-points, 864-point k-mesh for the density of states): 6 s on 16 vCPUs (AMD EPYC).", "r²SCAN+rVV10+SOC single point with density of states (10 atoms, 108 k-points, 864-point k-mesh for the density of states): 24 s on 16 vCPUs (AMD EPYC).", "Together these used 20 vCPU-minutes."]}}